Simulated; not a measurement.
{"formula": "Ba2AuGe", "space_group": "P2_1/m", "property": "electric field gradients and quadrupole couplings", "method": {"name": "r²SCAN", "program": "dft", "known_error": "These runs use's own PAW data, which differ from the ground state's."}, "notes": ["The gradients are for atoms at rest. Vzz is the tensor's principal value of largest size. A coupling is the size of eQVzz/h, for the isotope's tabulated quadrupole moment Q (Stone, IAEA, INDC(NDS)-0833, 2021). A site's number counts its element's sites in the structure's order.", "Spin–orbit coupling is left out, which can move the gradients at and beside Au. In our tests it moved some heavy elements' by next to nothing, and Bi's in Bi₂Se₃ by over half."], "caution": "Some of these results are doubtful; see the notes after them.", "structure": {"cell": {"a": 6.437, "b": 4.763, "c": 9.282, "beta": 108.11}, "sites": [["Ba", "2e", 0.2064, 0.25, 0.424], ["Ba", "2e", 0.713, 0.25, 0.9334], ["Au", "2e", 0.176, 0.25, 0.7772], ["Ge", "2e", 0.6503, 0.25, 0.2829]], "relaxed_in": "r²SCAN", "starting_structure": "a calculated one from the Alexandria database"}, "values": {"sites": {"Ba1": {"Vzz_1e21_V_per_m2": -5.08, "asymmetry": 0.45, "isotope": "137Ba", "quadrupole_coupling_size_MHz": 29.0, "highest_NQR_line_MHz": 15.0}, "Ba2": {"Vzz_1e21_V_per_m2": 5.67, "asymmetry": 0.83, "isotope": "137Ba", "quadrupole_coupling_size_MHz": 32.4, "highest_NQR_line_MHz": 17.9}, "Au": {"Vzz_1e21_V_per_m2": 41.3, "asymmetry": 0.83, "Vzz_axis": "at 90° to its shortest bond (to Ge)", "isotope": "197Au", "quadrupole_coupling_size_MHz": 547, "highest_NQR_line_MHz": 303}, "Ge": {"Vzz_1e21_V_per_m2": -8.29, "asymmetry": 0.18, "isotope": "73Ge", "quadrupole_coupling_size_MHz": 39.3, "highest_NQR_line_MHz": 6.53}}}, "ground_state": {"method": "r²SCAN", "program": "dft", "energy_above_hull_meV_per_atom": 74, "magnetic_order": "none"}, "notes_on_the_results": {"notes": ["By Löwdin's projections in the DFT code, Au's d orbitals hold 9.65 electrons, and dxy + dx²−y² − (dxz + dyz)/2 − dz² is −0.03, with z along the axis of Vzz. These counts move charge from anions to cations, so they compare only between sites with like neighbours, and to about 0.03 electron. A positive imbalance makes Vzz more positive, but uneven p orbitals, which aren't counted, often outweigh it.", "The gradient at Au is less sure than the known error says. Those of linear gold(I) were 11 to 38% too small, and those of square-planar gold(III) up to 1.9 mm/s off, most of all where the measured one is near zero.", "At Ba1, Ba2 and Ge, a coarser mesh of k-points may change the gradient by up to a quarter, or by 0.04 × 10²¹ V/m² where it is small.", "Where the asymmetry is near 1, Vzz's sign and axis say little."]}, "run_times": {"this_property": ["r²SCAN single point with electric field gradients (8 atoms, 1,540 k-points): 32 s on 16 vCPUs (Intel Xeon).", "r²SCAN single point with electric field gradients on a coarser k-mesh as a check (8 atoms, 756 k-points): 1.8 min on 4 vCPUs (Intel Xeon).", "r²SCAN single point (8 atoms, 336 k-points): 15 s on 16 vCPUs (Intel Xeon).", "Together these used 20 vCPU-minutes."]}}